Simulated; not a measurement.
{"formula": "V2Mo", "space_group": "Fmmm", "property": "Bader charges", "method": {"name": "r²SCAN, with Bader's analysis of the density", "program": "our DFT code", "known_error": "In our tests on over 100 crystals, our DFT code's and VASP's mean charges of an element differed by 0.01 e in the median, and by about 0.3 e at most, in perchlorates, where our DFT code's match a calculation with all the electrons."}, "notes": ["A Bader charge is not an oxidation state: in a salt it's usually smaller, and in an alloy it also counts how the atoms share the space.", "Our own script averages the atoms' charges, and gives any maximum of the density on a bond between two like atoms of a non-metal or metalloid to those atoms.", "Electrons between the atoms, as in an electride, count as an atom's unless the density has a maximum there."], "values": {"mean_charges_e": {"V": 0.26, "Mo": -0.51}, "mean_basin_volumes_Å3": {"V": 12.5, "Mo": 17.1}}, "structure": {"cell": {"a": 3.051, "b": 4.405, "c": 12.518}, "sites": [["V", "8i", 0, 0, 0.3299], ["Mo", "4a", 0, 0, 0]], "relaxed_in": "r²SCAN", "starting_structure": "a calculated one, made by putting other elements into a structure from the Materials Project or the Crystallography Open Database and relaxing it with the learned potential PET-OMat"}, "ground_state": {"method": "r²SCAN", "program": "our DFT code", "energy_above_hull_meV_per_atom": 34, "magnetic_order": "none"}, "notes_on_the_results": {"notes": ["The remaining notes are on the crystal's structure and ground state.", "Another structure of this formula, one from Alexandria in space group C2/m, lies 23 meV per atom below the crystal."]}, "run_times": {"this_property": ["Our DFT code, r²SCAN single point with Bader charges (3 atoms, 5,184 k-points): 38 s on 4 vCPUs (Intel Xeon)."]}}